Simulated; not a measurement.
{"formula": "Ni5P6TeO24", "space_group": "R3", "property": "band gap", "method": {"name": "HSE06, without phonons or spin–orbit coupling, but for the values that name the coupling", "program": "dft", "known_error": "In our tests on 44 magnetic insulators of 3d metals, HSE06 missed the measured gap, mostly an edge of absorption, by 0.7 eV on average, and was usually too wide."}, "notes": ["Whether the gap is direct is judged in the zone of the magnetic cell, which is twice as large as the crystal's primitive cell and folds its bands.", "HSE06 can hold up moments and open a false gap in a compound that is really a metal, as many with one d electron or a mixed valence are.", "That is with the moments along c, and is only an estimate, since a magnet's band edges may be other states in the two methods.", "The remaining notes are on the crystal's structure and ground state.", "r²SCAN+U can choose the wrong magnetic order, or give one to a crystal that really has none."], "caution": "The crystal's structure or ground state is in some doubt; see the notes after the results.", "values": {"band_gap_eV": 0.35, "gap_type": "direct", "least_direct_gap_eV": 0.35, "band_gap_with_spin_orbit_eV": 0.34, "sizes_of_the_largest_moments_within_atomic_spheres_μB": {"Ni": 1.81}}, "structure": {"cell": {"a": 8.508, "c": 20.434}, "sites": [["Ni", "3a", 0, 0, 0], ["Ni", "3a", 0, 0, 0.1351], ["Ni", "3a", 0, 0, 0.3556], ["Ni", "3a", 0, 0, 0.496], ["Ni", "3a", 0, 0, 0.6374], ["P", "9b", 0.008, 0.7122, 0.2437], ["P", "9b", 0.0395, 0.3688, 0.4093], ["Te", "3a", 0, 0, 0.8526], ["O", "9b", 0.0086, 0.8006, 0.1804], ["O", "9b", -0.0076, 0.7973, 0.3051], ["O", "9b", -0.0024, 0.8273, 0.5711], ["O", "9b", 0.0166, 0.8404, 0.917], ["O", "9b", 0.1336, 0.4763, 0.4758], ["O", "9b", 0.1537, 0.4929, 0.0915], ["O", "9b", 0.169, 0.4569, 0.3537], ["O", "9b", 0.1756, 0.47, 0.7329]], "relaxed_in": "r²SCAN+U (U = 2.4 eV on Ni)", "starting_structure": "a calculated one from the Alexandria database"}, "ground_state": {"method": "r²SCAN+U", "program": "dft", "energy_above_hull_meV_per_atom": 111, "band_gap_eV": 0.15, "band_gap_with_spin_orbit_eV": 0.14, "magnetic_order": "antiferromagnetic"}, "notes_on_the_results": {"notes": ["The gap with spin–orbit coupling is HSE06's, less the 0.01 eV that the coupling takes from the gap in r²SCAN+U on this structure.", "The coupling changes the ground state's gap by at most a third, and on average narrows its direct gaps by under a third of the least one, so the bands are taken not to be inverted by it.", "The remaining notes are on the crystal's structure and ground state.", "The ground state's band edges weren't searched for again with spin–orbit coupling, so its gap with that may be too wide."]}, "run_times": {"this_property": ["HSE06 single point with band energies, 3 runs (72 atoms, 4 k-points, spin-polarised): from 2.2 min (bands at 4 k-points) to 3.5 min (bands at 6 k-points) on 32 vCPUs (AMD EPYC), summing to 9.1 min.", "PBEsol+U single point, 4 runs (72 atoms, 4 k-points, spin-polarised): 22 to 83 s each on 4 vCPUs (AMD EPYC), summing to 3.4 min.", "PBEsol+U search for the lowest filling of the orbitals (72 atoms, 4 k-points, spin-polarised, light settings): 36 s on 16 vCPUs (AMD EPYC).", "Together these used 5.2 vCPU-hours."]}}